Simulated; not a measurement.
{"formula": "Na2MoO2F4·H2O", "space_group": "P2_12_12_1", "property": "orbital make-up of the electronic states", "method": {"name": "r²SCAN+rVV10, with Löwdin's projections of the states", "program": "our DFT code", "known_error": "In our tests on 61 crystals, our DFT code and VASP agreed within 0.05 eV on a centre and 1 point on a share nine times in ten, but another choice of orbitals often changes a share by 10 to 60% of itself, and typically moves a centre by 0.1 eV, or by 0.3 for an early metal's d and 0.7 for a metal's p."}, "notes": ["Our DFT code projects the states on free atoms' orbitals, made orthogonal by Löwdin's method, and our own script averages over energy, so counts and shares are approximate.", "A shell's centre is the mean energy of the middle 80% of its filled states, over all its element's atoms, and its marks are the means around their 10% and 90% points. Its count includes its share of the bonds, so a formally empty shell has one too.", "What a shell has below the lowest energy that is counted, as in the 2s bands of N, O and F, is left out, so its count can be short.", "Energies are from the valence-band top, and states are counted down to −12 eV. A shell may have gaps between its marks, so its centre is a mean and needn't be a level. Weight in a distant band can pull a mark far out, and the centre too.", "The shares of the highest filled and the lowest empty state are means over any states that are degenerate with them. Those within 0.3 eV can differ, since a flatter band nearby can outweigh that state.", "The rest of the states lies in shells that aren't named, such as most elements' outer s, or in no orbital, as between the atoms. Most metals' empty p shells aren't projected on, so their neighbours' counts and shares take in part of that weight.", "The remaining notes are on the crystal's structure and ground state.", "In a wide-gap oxide of Ti, V, Nb, Ta, Mo or W, the gap in r²SCAN+rVV10 is typically 0 to 15% below the measured edge of absorption, by our tests."], "values": {"filled_shells": {"Mo 4d": {"electrons_per_atom": 3.2, "centre_eV": -3.77, "lower_mark_eV": -4.8, "upper_mark_eV": -1.4}, "O 2p": {"electrons_per_atom": 4.7, "centre_eV": -1.81, "lower_mark_eV": -5.0, "upper_mark_eV": -0.2}, "H 1s": {"electrons_per_atom": 0.3, "centre_eV": -5.58, "lower_mark_eV": -6.2, "upper_mark_eV": -2.9}, "F 2p": {"electrons_per_atom": 5.6, "centre_eV": -2.58, "lower_mark_eV": -4.5, "upper_mark_eV": -1.2}}, "shares_within_0.3_eV_of_the_valence_band_top_percent": {"O 2p": 92, "F 2p": 7, "the rest": 1}, "shares_within_0.3_eV_of_the_conduction_band_bottom_percent": {"Mo 4d": 61, "O 2p": 23, "F 2p": 11, "the rest": 5}, "shares_of_the_highest_filled_state_percent": {"O 2p": 96, "F 2p": 3, "Mo 4d": 1, "the rest": 1}, "shares_of_the_lowest_empty_state_percent": {"Mo 4d": 62, "O 2p": 22, "F 2p": 10, "the rest": 6}}, "structure": {"cell": {"a": 5.312, "b": 5.703, "c": 18.575}, "sites": [["Na", "4a", 0.2346, 0.1731, 0.2495], ["Na", "4a", 0.2393, 0.7375, 0.3625], ["Mo", "4a", 0.2324, 0.2635, 0.6326], ["O", "4a", 0.0473, 0.9095, 0.875], ["O", "4a", 0.1398, 0.7174, 0.0491], ["O", "4a", 0.0982, 0.6754, 0.4781], ["H", "4a", 0.0688, 0.2365, 0.0106], ["H", "4a", 0.0842, 0.5083, 0.4867], ["F", "4a", 0.031, 0.4208, 0.3246], ["F", "4a", 0.0813, 0.4745, 0.1744], ["F", "4a", 0.1038, 0.9497, 0.6267], ["F", "4a", 0.1396, 0.2113, 0.7434]], "relaxed_in": "r²SCAN+rVV10", "starting_structure": "a measured one from the Crystallography Open Database"}, "ground_state": {"method": "r²SCAN+rVV10", "program": "our DFT code", "energy_above_hull_meV_per_atom": 2, "magnetic_order": "none"}, "notes_on_the_results": {"notes": ["The remaining notes are on the crystal's structure and ground state.", "Its volume ends 6% smaller than in the measured structure from which it began. The calculation leaves out thermal and zero-point expansion."]}, "run_times": {"this_property": ["Our DFT code, r²SCAN+rVV10 single point with density of states (48 atoms, 75 k-points, 330-point k-mesh for the density of states): 2.6 min on 16 vCPUs (AMD EPYC)."]}}